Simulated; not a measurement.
{"formula": "Ba4Bi3MgO12", "space_group": "Im-3m", "property": "Bader charges", "method": {"name": "r²SCAN, with Bader's analysis of the density", "program": "our DFT code", "known_error": "In our tests on over 100 crystals, our DFT code's and VASP's mean charges of an element differed by 0.01 e in the median, and by about 0.3 e at most, in perchlorates, where our DFT code's match a calculation with all the electrons."}, "notes": ["A Bader charge is not an oxidation state: in a salt it's usually smaller, and in an alloy it also counts how the atoms share the space.", "Our own script averages the atoms' charges, and gives any maximum of the density on a bond between two like atoms of a non-metal or metalloid to those atoms.", "Electrons between the atoms, as in an electride, count as an atom's unless the density has a maximum there.", "The values leave out spin–orbit coupling."], "caution": "The crystal's structure or ground state is in some doubt; see the notes after the results.", "structure": {"cell": {"a": 8.501}, "sites": [["Ba", "8c", 0.25, 0.25, 0.25], ["Bi", "6b", 0, 0.5, 0.5], ["Mg", "2a", 0, 0, 0], ["O", "12d", 0.25, 0, 0.5], ["O", "12e", 0.2533, 0, 0]], "relaxed_in": "r²SCAN", "starting_structure": "a calculated one from the Materials Project"}, "values": {"mean_charges_e": {"Ba": 1.6, "Bi": 2.47, "Mg": 1.77, "O": -1.3}, "mean_basin_volumes_Å3": {"Ba": 23.2, "Bi": 12.5, "Mg": 5.0, "O": 14.3}}, "ground_state": {"method": "r²SCAN", "program": "our DFT code", "energy_above_hull_meV_per_atom": 14, "magnetic_order": "none"}, "notes_on_the_results": {"notes": ["The remaining notes are on the crystal's structure and ground state.", "By the formula's charges, its Bi has a partly filled s shell, so in the real crystal those ions may split into two valences and open a gap. In our tests BaBiO₃, SrBiO₃ and BiO₂ were metals with one Bi site, but had gaps in lower forms with two."]}, "run_times": {"this_property": ["Our DFT code, r²SCAN single point with Bader charges (20 atoms, 7×7×7 k-mesh): 29 s on 4 vCPUs (AMD EPYC)."]}}